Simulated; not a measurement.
{"formula": "AlP", "space_group": "F-43m", "property": "point defect", "of": {"defect": "Ti on Al's site"}, "method": {"name": "r²SCAN supercell at one k-point, searched from several starting structures in PBEsol, corrected for its size, and set against HSE06's band edges, with the energies of the states that are stable or nearly so from a larger supercell of 128 atoms", "program": "VASP 6.6.1, with our DFT code for the band edges and the permittivity, and pydefect 0.10.1 for the correction", "known_error": "Twenty donors' levels were 0.15 eV from measured ones on average, but the seven deeper than 0.1 eV were 0.4 off and the worst 1.4; formation energies were 0.5 eV off for Schottky and Frenkel pairs, nearly all in halides, and a like calculation of neutral oxygen vacancies was 0.8 eV off; those tests had no larger supercell."}, "notes": ["Where Ti has a partly filled d or f shell, its levels are less sure, since r²SCAN misplaces such a shell.", "The remaining notes are on the crystal's structure and ground state.", "The gap in r²SCAN is typically 20 to 30% too narrow, by our tests."], "caution": "Some of these results are doubtful; see the notes after them.", "structure": {"cell": {"a": 5.479}, "sites": [["Al", "4a", 0, 0, 0], ["P", "4c", 0.25, 0.25, 0.25]], "relaxed_in": "r²SCAN", "starting_structure": "a measured one from the Crystallography Open Database"}, "values": {"host_band_gap_eV": 2.29, "stable_charges": [1, 0, -1], "transition_levels": [{"charges": "+1/0", "above_valence_band_eV": 1.34, "below_conduction_band_eV": 0.95}, {"charges": "0/-1", "above_valence_band_eV": 2.21, "below_conduction_band_eV": 0.08}], "formation_energy_with_fermi_level_at_valence_band_top_eV": {"+1": 0.69, "0": 2.04, "-1": 4.25, "-2": 7.5}, "formation_energy_with_fermi_level_in_mid_gap_eV": 1.84, "growth_for_these_energies": {"favours_the_defect": "most", "chemical_potentials_from_elements_at_0_K_eV": {"Ti": -2.63, "Al": -1.49}, "in_equilibrium_with": ["solid TiP from the Materials Project"]}, "unpaired_electrons": {"+1": 0, "0": 1, "-1": 2}, "capture_of_a_carrier": {"charge_before": 0, "captures": "hole", "zero_phonon_line_eV": 1.34, "relaxation_energy_eV": 0.19, "mean_phonon_energy_meV": 46, "huang_rhys_factor": 4.1, "classical_barrier_to_nonradiative_capture_eV": 1.77, "emission_peak_if_radiative_eV": 1.15, "emission_width_at_300_K_eV": 0.26}}, "ground_state": {"method": "r²SCAN", "program": "our DFT code", "energy_above_hull_meV_per_atom": 0, "magnetic_order": "none"}, "notes_on_the_results": {"notes": ["Charges from +1 to −3 were calculated, in a supercell of 54 atoms whose images lie 11.6 Å apart. There, at one mean-value k-point, away from Γ, VASP relaxed 16 defect structures with PBEsol, and then, with r²SCAN, the best at each charge that the defect held. A relaxation stops, often at its first step in the second functional, once it is predicted to gain under 4 meV more in the first or 8 meV in the second, and that gain is counted. One that runs out of steps may have up to 50 meV left. The size correction (after Kumagai and Oba) uses a static permittivity of 9.5.", "Aligned by the mean electrostatic potential, HSE06's valence-band top lies 0.32 eV below r²SCAN's, and its conduction-band bottom 0.04 eV above r²SCAN's, whose gap is 1.93 eV with the supercell's settings. Unless it is said below, a deep level stays put while those edges move, so its depth changes by that edge's shift.", "With r²SCAN, VASP also relaxed the states that are stable or nearly so in a larger supercell, of 128 atoms whose images lie 15.5 Å apart, and corrected them likewise. That changed their energies by +0.02 eV at +1, +0.01 eV at 0 and −0.02 eV at −1. The results include those changes, while the structures, the relaxation that follows a capture and any other state's energy are the first cell's. Counting from the valence-band top, the first cell alone gave (+1/0) at 1.35 eV; (0/−1) at 2.24 eV.", "At a charge of +1, it has 4 P at 2.41 Å, where Al had 4 P at 2.37 Å. At a charge of 0, with one unpaired electron and 88% of the atoms' spin on one Ti, it has 4 P at 2.44 Å, where Al had 4 P at 2.37 Å. At a charge of −1, with two unpaired electrons and 88% of the atoms' spin on one Ti, it has 4 P at 2.45 to 2.47 Å, where Al had 4 P at 2.37 Å.", "At a charge of 0 the defect can capture a hole from the valence-band top, which frees 1.34 eV. The atoms then move, by 0.8 amu^½ Å in mass-weighted distance, and give 0.19 eV to phonons, so the emission peaks at 1.15 eV. Of that relaxation, 0.06 eV is the correction for the cell's size, mostly for the ions' polarisation beyond it. The motion and its forces are only those within the cell. By the forces that set off that motion, the phonons' mean energy is 46 meV, and so the Huang–Rhys factor is 4.1. That makes the band 0.22 eV wide at half its height in the cold, and 0.26 eV at 300 K. The two states' parabolas cross 1.8 eV up, which is the classical barrier to capture without light. Any error in HSE06's gap passes into these energies. Stiff modes rule the phonons' mean energy, so the Huang–Rhys factor is a lower bound. In our tests in GaN, this method's emission peaks were 0.15 to 0.9 eV too low.", "With the Fermi level at the valence-band top, the formation energy is 11.53 eV at a charge of −3. By these runs that charge is never stable, and in a larger cell the defect may not keep it.", "At a charge of −2, where it isn't stable, the last carriers may be the band's own, which only so small a cell holds near the defect. The level (0/−1) lies so near the conduction-band bottom that the charge −1 may not be stable. Each charge's spin was chosen in PBEsol, at a k-point that splits degenerate levels, so a higher one may be the true one. Only the nearest neighbours are listed, so longer bonds may be left out."]}, "run_times": {"this_property": ["Our DFT code, r²SCAN single point (2 atoms, 6×6×6 k-mesh): 3 s on 4 vCPUs (Intel Xeon).", "Our DFT code, HSE06 single point with band energies (2 atoms, 6×6×6 k-mesh, bands at 2 k-points): 7 s on 16 vCPUs (Intel Xeon).", "Our DFT code, r²SCAN single point with band energies (2 atoms, 432 k-points, bands at 4 k-points): 3 s on 4 vCPUs (Intel Xeon).", "Our DFT code, r²SCAN DFPT Γ-point phonons, permittivity and Born charges with their ground state (2 atoms, 6×6×6 k-mesh, 6×6×6 k-mesh for the density and further k-points of its own for the field's response): 7 s on 4 vCPUs (Intel Xeon).", "pydefect, finite-size charge corrections, 22 runs: 2 to 3 s each on 4 vCPUs (Intel Xeon), summing to 48 s.", "Its runs, timed or not, include those on the perfect crystal, and any on an element, but not those behind its hull of competing phases."]}}